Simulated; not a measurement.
{"material": "3 layers of BN, stacked as Ab Bc Cb", "series": ["3 layers of BN: the stacking changes"], "method": "Plane-wave PAW DFT in VASP, with static nuclei and a dipole correction, for a free-standing stack. It's relaxed in r²SCAN+rVV10 at 550 eV and 15×15 k-points, and again in each of rev-vdW-DF2, optB86b-vdW and LDA, on that method's own lattice. The lattice is the lone layer's. HSE06-D3(BJ) gives single points on the r²SCAN+rVV10 structures, at 450 eV and 12×12 k-points. Levels are generalised Kohn–Sham ones, on the mesh and the lines of symmetry, or for HSE06 on its mesh and at the main method's edges and valleys. Spin–orbit coupling is left out unless it's named, and starts with spin were tried in r²SCAN+rVV10. Each layer's type of structure is assumed, and it may never have been made in that form. The stacking is chosen, and keeps its threefold symmetry. It needn't be the lowest. The FFT grids are set by hand, so that compared runs share them, and VASP warns wherever one is under its accurate size.", "definitions": "A stacking's letters are its planes' sites from the bottom, with capitals for the anions and a space between layers. Two layers are parallel if the sites run the same way from the first plane of each to its second. The binding energy is against the layers alone on the same lattice, per area of one interface, and a spacing is between the facing planes of atoms. The potential's step is the electrostatic potential in the vacuum above less that below, and so is positive where the dipole points up. An electron's vacuum level is that much higher below than above. The polarisation is the dipole per area, which is ε₀ times the step. The moved electrons are those that cross the middle of a gap as the layers are put together.", "known_errors": ["Against measurements, r²SCAN+rVV10's mean absolute error, as a share of their mean, is 16% for the steps of BN's and four dichalcogenides' parallel stacks of 2 to 6 layers (chiefly Wang et al., arXiv:2108.07659, and Cao et al., arXiv:2407.20303; 14 values, mostly too low; 18% in changes between like cases, with 13 of 16 the right way; mark met); 0.3% for hexagonal layers' lattice constants, against their bulk crystals' (11 values, mostly too high; 2.2% in changes between like cases, with 53 of 53 the right way; mark met); 1.6% for the distances between layers' middles, against their bulk crystals' (13 values, mostly too high; 3.4% in changes between like cases, with 67 of 67 the right way; mark met). The marks are our own, and were set beforehand.", "r²SCAN+rVV10's steps are 10% off measured ones in bilayers and 20% in thicker stacks, for BN and dichalcogenides. It puts MoS₂'s above those of WS₂, MoSe₂ and WSe₂, where the one study of all four puts it lowest.", "The LDA has no long-range dispersion. Its binding energies in an early sample of bilayers differ from r²SCAN+rVV10's by 34% (144 cases, mostly below, and 50% at worst).", "Band edges and gaps weren't checked against measurements. These methods' gaps, HSE06's included, are usually under a free layer's quasiparticle gap."], "layers": [{"layer": "BN", "structure": "a flat honeycomb", "r²SCAN+rVV10": {"own_lattice_constant_A": 2.498, "strain_percent": 0.0, "size_of_its_own_step_V": 0.0}}], "each_layer_against_the_one_below": ["parallel", "antiparallel"], "lattice_constant_A": {"r²SCAN+rVV10": 2.498, "rev-vdW-DF2": 2.509, "optB86b-vdW": 2.51, "LDA": 2.489}, "binding_energy_meV_per_A2": {"r²SCAN+rVV10": 20.64, "LDA": 10.14}, "spacings_from_the_bottom_A": {"r²SCAN+rVV10": [3.28, 3.291], "rev-vdW-DF2": [3.274, 3.289], "optB86b-vdW": [3.26, 3.276], "LDA": [3.229, 3.254]}, "potential's_step_mV": {"r²SCAN+rVV10": 119.3, "rev-vdW-DF2": 137.9, "optB86b-vdW": 143.1, "LDA": 149.9, "HSE06-D3(BJ)": 112.9}, "methods_agree_on_its_sign": "yes", "polarisation_pC_per_m": {"r²SCAN+rVV10": 1.056, "rev-vdW-DF2": 1.221, "optB86b-vdW": 1.267, "LDA": 1.327, "HSE06-D3(BJ)": 1.0}, "rise_of_the_mean_potential_at_the_atoms_from_each_layer_to_the_next_mV": {"r²SCAN+rVV10": [139.3, -20.4], "rev-vdW-DF2": [159.0, -22.6], "rev-vdW-DF2 with spin–orbit coupling": [159.0, -22.6], "optB86b-vdW": [159.6, -18.0], "LDA": [160.8, -12.6], "HSE06": [130.2, -17.4]}, "electrons_moved_up_across_each_gap_1e12_per_cm2": {"r²SCAN+rVV10": [-3.26, 0.16]}, "gap_eV": {"r²SCAN+rVV10": 4.846, "rev-vdW-DF2": 4.2, "rev-vdW-DF2 with spin–orbit coupling": 4.2, "optB86b-vdW": 4.209, "LDA": 4.06, "HSE06": 5.575}, "valence_and_conduction_edges_against_the_vacuum_above_eV": {"r²SCAN+rVV10": [-5.973, -1.127], "rev-vdW-DF2": [-5.9, -1.7], "rev-vdW-DF2 with spin–orbit coupling": [-5.9, -1.7], "optB86b-vdW": [-5.864, -1.655], "LDA": [-5.987, -1.926], "HSE06": [-6.51, -0.936]}, "their_places": {"r²SCAN+rVV10": ["K, with 100%, 0% and 0% on the layers from the bottom", "M, with 16%, 52% and 32% on the layers from the bottom"], "rev-vdW-DF2 with spin–orbit coupling": ["K, with 100%, 0% and 0% on the layers from the bottom", "M, with 14%, 51% and 34% on the layers from the bottom"], "HSE06": ["K, with 100%, 0% and 0% on the layers from the bottom", "M, with 16%, 50% and 33% on the layers from the bottom"]}, "r²SCAN+rVV10_structure": {"cell_A": [[2.1632, -1.2489, 0.0], [2.1632, 1.2489, 0.0], [0.0, 0.0, 21.0]], "fractional_positions": {"N": "0.0000 0.0000 0.3436; 0.3333 0.3333 0.4998; 0.6667 0.6667 0.6566", "B": "0.3333 0.3333 0.3437; 0.6667 0.6667 0.4998; 0.3333 0.3333 0.6565"}}, "run_times": ["r²SCAN+rVV10 relaxation in VASP, 4 runs (2 to 6 atoms): 38 to 721 s each on 8 vCPUs (AMD EPYC, Intel Xeon).", "r²SCAN+rVV10 single point and bands in VASP (6 atoms): 130 s on 16 vCPUs (AMD EPYC).", "rev-vdW-DF2 relaxation in VASP, 3 runs (2 to 6 atoms): 44 to 407 s each on 8 vCPUs (AMD EPYC, Intel Xeon).", "rev-vdW-DF2 single point and bands in VASP (6 atoms): 48 s on 16 vCPUs (AMD EPYC).", "rev-vdW-DF2 single point and bands with spin–orbit coupling in VASP (6 atoms): 155 s on 32 vCPUs (AMD EPYC).", "optB86b-vdW relaxation in VASP, 3 runs (2 to 6 atoms): 42 to 443 s each on 8 vCPUs (AMD EPYC).", "optB86b-vdW single point and bands in VASP (6 atoms): 72 s on 16 vCPUs (AMD EPYC).", "LDA relaxation in VASP, 3 runs (2 to 6 atoms): 11 to 169 s each on 8 vCPUs (AMD EPYC, Intel Xeon).", "LDA single point and bands in VASP (6 atoms): 29 s on 16 vCPUs (Intel Xeon).", "r²SCAN+rVV10 single points with spin in VASP (6 atoms): 422 s on 8 vCPUs (AMD EPYC).", "r²SCAN+rVV10 single points of the layers, together and alone, in VASP (6 atoms): 407 s on 8 vCPUs (AMD EPYC).", "HSE06-D3(BJ) single point in VASP (6 atoms): 167 s on 32 vCPUs (AMD EPYC)."]}